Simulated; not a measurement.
{"formula": "Ba8Mg2In", "space_group": "C2/m", "property": "relaxed structure and formation energy", "method": {"name": "r²SCAN", "program": "dft", "known_error": "On alloys and other crystals with few anions or none in our tests, it missed measured formation enthalpies by 0.05 eV per atom and volumes by 1.5% on average. Its competing phases and elements may have used any of our builds. Put on one zero, their energies agreed within 0.13 meV per atom in nine of ten, but about one magnetic run in fifty ended in another state."}, "notes": ["A learned potential took the relaxation's first steps, and DFT finished it. No distortion of lower symmetry was looked for, except any that an order of spins or orbitals brings, so the crystal may be unstable against one.", "The hull is built from a list of measured and predicted phases of these elements, in the same method. Most of those were relaxed by a learned potential and then loosely by DFT, which in a few left the potential's cell as it was.", "The states at the Fermi level are averaged over about 0.1 eV.", "A label such as Ba1 counts that element's sites, in the structure's order.", "The formation energy is relative to bcc Ba, hcp Mg and tetragonal In.", "Our list of phases has no other structure of this formula, so none was compared."], "caution": "Some of these results are doubtful; see the notes after them.", "values": {"formation_energy_eV_per_atom": -0.129, "energy_above_hull_meV_per_atom": 25, "cohesive_energy_eV_per_atom": 2.14, "band_gap_eV": 0.0, "states_at_fermi_level_per_eV_per_atom": 0.69, "unenhanced_sommerfeld_coefficient_mJ_per_K2_per_mol_of_atoms": 1.63, "density_g_per_cm3": 3.73, "volume_Å3_per_atom": 51.01, "magnetic_order": "ferrimagnetic", "kind_of_order_is_decided_in_this_method": false, "net_moment_μB_per_formula_unit": 2.78, "dimensions_of_bonding": 3, "is_polar": false, "nearest_neighbours_Å": {"Ba–In": 3.61, "Ba–Mg": 3.7}, "neighbours": {"Ba1": "1 In at 3.63 Å, 2 Mg at 4.05 Å and 8 Ba at 4.13 to 4.74 Å", "Ba2": "1 In at 3.61 Å, 3 Mg (1 at 3.78 and 2 at 3.91 Å) and 6 Ba at 4.20 to 4.26 Å", "Ba3": "3 Mg (1 at 3.70 and 2 at 4.01 Å) and 8 Ba at 4.20 to 4.65 Å", "Ba4": "2 In at 3.70 Å, 1 Mg at 3.82 Å and 5 Ba (1 at 3.97, 2 at 4.13 and 2 at 4.22 Å)", "Mg": "9 Ba at 3.70 to 4.05 Å", "In": "8 Ba (2 at 3.61, 2 at 3.63 and 4 at 3.70 Å) [cube]"}, "lowest_mixture_of_other_formulas": [{"formula": "Ba", "share_of_atoms": 0.405}, {"formula": "Ba28In11", "space_group": "Imm2", "share_of_atoms": 0.322, "formation_energy_eV_per_atom": -0.395, "structure_is_by_analogy": true}, {"formula": "BaMg2", "space_group": "P6_3/mmc", "share_of_atoms": 0.273, "formation_energy_eV_per_atom": -0.097, "structure_is_from": "the Materials Project"}], "energy_above_that_mixture_meV_per_atom": 25}, "structure": {"cell": {"a": 22.038, "b": 6.257, "c": 8.575, "beta": 108.35}, "sites": [["Ba", "4i", 0.0933, 0, 0.4321], ["Ba", "4i", 0.1574, 0, 0.9538], ["Ba", "4i", 0.2962, 0, 0.703], ["Ba", "4i", 0.4765, 0, 0.2049], ["Mg", "4i", 0.3167, 0, 0.2908], ["In", "2a", 0, 0, 0]], "relaxed_in": "r²SCAN", "before_relaxation": {"source": "a calculated one from the Alexandria database", "space_group": "C2/m", "cell": {"a": 21.522, "b": 6.25, "c": 8.725, "beta": 110.06}, "sites": [["Ba", "4i", 0.0938, 0, 0.4367], ["Ba", "4i", 0.1649, 0, 0.9575], ["Ba", "4i", 0.3004, 0, 0.7002], ["Ba", "4i", 0.4732, 0, 0.2046], ["Mg", "4i", 0.3195, 0, 0.3028], ["In", "2a", 0, 0, 0]]}}, "notes_on_the_results": {"notes": ["The magnetic order is undecided, since the lowest states are too close to rank with confidence. DFT often gives a metal weak moments that the real one lacks, so this one's may not be real."]}, "run_times": {"relaxation_and_ground_state": ["The learned potential PET-MAD, first guess at the structure, which DFT may not use (11 atoms): 10 s on 4 vCPUs (AMD EPYC).", "r²SCAN single point (11 atoms, 20 k-points, spin-polarised): 34 s on 4 vCPUs (AMD EPYC).", "r²SCAN single point, 13 runs (light settings): from 9 s (11 atoms, 100 k-points) to 2.3 min (22 atoms, 50 k-points, spin-polarised) on 16 vCPUs (AMD EPYC), summing to 10 min.", "r²SCAN relaxation, 5 runs (spin-polarised): from 56 s (11 atoms, 200 k-points, 2 steps) to 1.9 min (22 atoms, 100 k-points, 2 steps) on 16 vCPUs (AMD EPYC), summing to 6.9 min.", "r²SCAN single point with band energies (11 atoms, 200 k-points, bands at 112 k-points, spin-polarised): 59 s on 16 vCPUs (AMD EPYC).", "Together these used 4.8 vCPU-hours."]}}